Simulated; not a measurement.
{"step": "CH2C(C)CH2* → CH2CC* + CH2*", "face": "RuAl(100)", "about": "Part of a network of reactions for the thermal atomic layer deposition of RuAl on itself. The slab was cut from the crystal at rev-vdW-DF2's lattice (a = 2.993 Å), and is 8.8 Å thick, with its lowest 57% of atoms held and Al outermost. In rev-vdW-DF2 it had the lowest surface energy of 8 endings of 5 low-index faces that aren't polar, each in its smallest cell, at chemical potentials midway between those of the film's equilibria with its two neighbouring solids. In rev-vdW-DF2's tests of this slab with Cl, CO and an adatom, a finer k-mesh than the energies' moved an energy of adsorption by up to 0.02 eV (0.9%), a wider cell (where the site was the same) by 0.02 eV (0.9%), and more held layers by 0.02 eV (1.2%), where the percentages are of those energies' mean size.", "method": "Plane-wave PAW DFT in our DFT code. rev-vdW-DF2 made the structures and vibrations, from starts that learned potentials proposed, and r²SCAN+rVV10, optB88-vdW and RPBE are single points on those structures. optB88-vdW is close kin to rev-vdW-DF2, so their agreement shows little, and RPBE has no dispersion, so it binds large fragments too weakly. A star marks what is adsorbed. Each fragment is alone in its cell on a clean face, where a film that grows is crowded and rough. Energies are electronic, with no zero-point energy unless they say so. The slab is Al48Ru36, with its lowest 48 atoms held, in a cell of 1.07 nm² by 25 Å, with a dipole correction. Its k-mesh is 2×2 shifted for structures and 3×3 for energies, which are extrapolated from a Gaussian smearing of 0.2 eV. Each energy had a search for lower electronic states. rev-vdW-DF2's also tested for a magnet, and the other methods have spin only where it found one. Wavenumbers are with the slab held still, so by the reduced mass the stretch of a bond to one of its atoms is too low, by up to about half where that atom is much the lighter. Reactants and products are each at their lowest found, and apart, from runs that aren't among those timed here. Atoms count as bonded within 1.22 times the sum of their covalent radii plus 0.1 Å, and hollows of different stacking aren't told apart.", "search": "The learned potential PET-MAD began 18 scans and 40 guesses with the bonds half made, and refined the lowest, which it also tried at 24 other places. Another learned potential climbed from 32 copies of the lowest tops. DFT tried 3 of the lowest paths, and a lower one may exist. Moves between sites and conformers are taken to be faster than the step. One calculator jumped between all these structures, which is the likely cause of any warning on its trajectory's energy.", "known_errors": ["Against 15 barriers of small molecules on Ru, Rh, Ir and NiAl, derived from measurements (three are those of functionals that match molecular beams, one of them RPBE), the mean absolute error was 0.41 eV (46% of the mean size) in rev-vdW-DF2, 0.50 (55%) in r²SCAN+rVV10, 0.35 (39%) in optB88-vdW and 0.16 (18%) in RPBE. On average rev-vdW-DF2 put the 7 from the gas 0.56 eV (77%) too low, the 5 splittings on the surface 0.29 eV (31%) too low and the 3 recombinations 0.28 eV (22%) too high. In rev-vdW-DF2, 29 differences between them of over 0.2 eV (0.87 on average) were 58% off, and 86% had the right sign. So rev-vdW-DF2 missed our pass mark (0.2 eV and 25%, with differences under 50% off and 85% right in sign). RPBE met it. Trends between faces are barely tested. No measured case had a halogen, a precursor or a large ligand, or was on Mo or a silicide.", "A random 162 steps were searched again on PET-MAD alone, about three times as hard and from another seed. In rev-vdW-DF2 its top was over 0.1 eV lower (about 14% of a typical barrier) in 24, and that much higher in 11. Only 10 of the lower ones were converged saddles that lead to the products, and those were at most 0.5 eV lower.", "As a test of the program alone, VASP made r²SCAN+rVV10 single points on the same structures for 1099 steps of smaller fragments without spin. Its barriers differed from our DFT code's by a mean 0.004 eV (0.6% of their mean size), and by at most 0.03."], "outcome": "The top is a saddle that was converged on DFT's forces, with a negative curvature along its mode. DFT relaxations from its two sides gave the structures before and after it. Those could stop at 0.05 eV/Å, so either may be a shelf and no true minimum.", "top_above_the_reactants_eV": {"rev-vdW-DF2": 2.24, "r²SCAN+rVV10": 2.34, "optB88-vdW": 2.24, "RPBE": 2.25, "range": "0.10 eV, 4% of their mean size (0.10 eV without RPBE)"}, "reaction_energy_eV": {"rev-vdW-DF2": 1.13, "r²SCAN+rVV10": 1.35, "optB88-vdW": 1.05, "RPBE": 1.05, "range": "0.30 eV, 26% of their mean size (0.30 eV without RPBE)", "signs": "agree"}, "rates": {"about": "By transition-state theory, at kT/h over the highest in free energy of the top and the two sides, with no tunnelling, diffusion or count of equivalent paths. Where two fragments meet, a constant is per site, and is to be multiplied by both coverages. The adsorbate's atoms vibrate harmonically on a rigid slab, with imaginary modes and those under 50 cm⁻¹ raised to that, which understates the entropy of what is loosely bound.", "°C": [200, 300, 400], "forward": {"rev-vdW-DF2_zero_point_change_to_the_top_eV": -0.12, "rev-vdW-DF2_prefactor_over_the_top_at_300_°C_per_s": "2.2e+13", "log10_rate_constant_per_s": {"rev-vdW-DF2": [-9.4, -5.3, -2.5], "r²SCAN+rVV10": [-10.4, -6.2, -3.2], "optB88-vdW": [-9.3, -5.3, -2.4], "RPBE": [-9.4, -5.4, -2.5], "range": [1.1, 0.9, 0.8], "range_without_RPBE": [1.1, 0.9, 0.8]}}, "backward": {"rev-vdW-DF2_zero_point_change_to_the_top_eV": -0.01, "rev-vdW-DF2_prefactor_over_the_top_at_300_°C_per_s": "1.1e+13", "log10_rate_constant_per_s": {"rev-vdW-DF2": [1.3, 3.4, 4.9], "r²SCAN+rVV10": [2.6, 4.5, 5.8], "optB88-vdW": [0.5, 2.7, 4.3], "RPBE": [0.3, 2.6, 4.2], "range": [2.3, 1.9, 1.6], "range_without_RPBE": [2.1, 1.8, 1.5]}}}, "in_rev-vdW-DF2": {"apart": {"CH2C(C)CH2*": "C to 2 Al and 1 Ru; C to 1 Al (×2)", "CH2*": "C to 2 Al", "CH2CC*": "C to 2 Al and 1 Ru; C to 2 Al; C to 1 Al"}, "along_the_path": {"before": {"eV_against_the_top_on_the_structures_mesh": -2.23, "parting_C2–C3_Å": 1.45, "bonded": "C to 2 Al and 1 Ru; C to 1 Al (×3)"}, "top": {"eV_against_the_top_on_the_structures_mesh": 0.0, "parting_C2–C3_Å": 2.25, "bonded": "C to 2 Al and 1 Ru; C to 2 Al (×2); C to 1 Al"}, "after": {"eV_against_the_top_on_the_structures_mesh": -0.89, "parting_C2–C3_Å": 3.6, "bonded": "C to 2 Al and 1 Ru; C to 1 Al (×2); C to 2 Al"}}, "at_the_top": {"bonds_to_the_slab_Å": {"C1–Al(s)": [1.98, 2.1], "C1–Ru(s)": [2.42], "C2–Al(s)": [2.37, 2.52], "C3–Al(s)": [1.98, 2.46], "C6–Al(s)": [2.17]}, "own_bonds_Å": {"C1–C2": 1.36, "C3–H4": 1.1, "C3–H5": 1.09, "C2–C6": 1.41, "C6–H7": 1.1, "C6–H8": 1.09}, "bader_charge_e": -2.88, "bader_charges_e": {"C1": -1.25, "C2": -0.28, "C3": -0.98, "H4": -0.01, "H5": 0.0, "C6": -0.4, "H7": 0.02, "H8": 0.02}, "work_function_eV": {"clean": 3.36, "with_it": 3.78}, "d_band_centre_of_the_bonded_atoms_when_clean_eV": -1.24, "largest_move_of_a_slab_atom_Å": 0.29, "wavenumbers_cm-1": "382i 149 182 254 286 310 380 461 488 503 539 675 730 783 811 1018 1060 1308 1396 1472 2933 2993 3073 3099", "structure_Å": "C1 0.00 0.00 1.10; C2 0.82 -0.83 1.80; C3 3.07 -0.68 1.83; H4 3.33 0.07 2.60; H5 3.04 -1.67 2.29; C6 0.66 -2.15 2.26; H7 -0.36 -2.43 2.55; H8 1.44 -2.64 2.84; Ru(s) 0.35 -0.36 -1.26; Al(s) -1.73 -0.71 0.13; Al(s) -0.08 1.72 0.13; Al(s) 0.76 -2.51 0.13; Al(s) 2.46 0.01 0.08; Al(s) 4.70 -1.46 0.18"}}, "run_times": ["a search for a fragment's poses with the learned potential PET-MAD (92 atoms): 498 s on 16 vCPUs (AMD EPYC).", "a search for a step's saddles with the learned potential PET-MAD (92 atoms): 637 s on 16 vCPUs (AMD EPYC).", "rev-vdW-DF2 search for a saddle and its ends in our DFT code, with the learned potential PET-MAD choosing the steps, 2 runs (92 atoms): 374 to 662 s each on 16 vCPUs (AMD EPYC).", "rev-vdW-DF2 relaxation of a slab in our DFT code (84 atoms): 28 s on 16 vCPUs (AMD EPYC).", "rev-vdW-DF2 single point on a slab in our DFT code, with a search for lower electronic states, 3 runs (84 to 92 atoms): 19 to 339 s each on 16 vCPUs (AMD EPYC).", "r²SCAN+rVV10 single point on a slab in our DFT code, with a search for lower electronic states, 2 runs (84 to 92 atoms): 89 to 202 s each on 16 vCPUs (AMD EPYC).", "optB88-vdW single point on a slab in our DFT code, with a search for lower electronic states, 2 runs (84 to 92 atoms): 42 to 49 s each on 16 vCPUs (AMD EPYC, Intel Xeon).", "RPBE single point on a slab in our DFT code, with a search for lower electronic states, 2 runs (84 to 92 atoms): 21 to 47 s each on 16 vCPUs (AMD EPYC).", "searches for saddles and their ends with a learned potential, and not DFT (92 atoms): 6 s on one shared H100.", "rev-vdW-DF2 force constants of an adsorbate by finite differences in our DFT code, 2 runs (92 atoms): 430 to 431 s each on 16 vCPUs (AMD EPYC)."]}